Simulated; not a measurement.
{"formula": "Ca4AsTe2Br", "space_group": "P2/m", "property": "relaxed structure and formation energy", "method": {"name": "r²SCAN+rVV10", "program": "dft"}, "notes": ["A learned potential took the relaxation's first steps, and DFT finished it. No distortion of lower symmetry was looked for, except any that an order of spins or orbitals brings, so the crystal may be unstable against one.", "The values with spin–orbit coupling rest on a further run, with no atom moved. All the others leave it out.", "The hull is built from a list of measured and predicted phases of these elements, in the same method. Most of those were relaxed by a learned potential and then loosely by DFT, which in a few left the potential's cell as it was.", "A label such as Ca1 counts that element's sites, in the structure's order.", "Our list of phases has no other structure of this formula, so none was compared.", "Without spin–orbit coupling, a narrow gap in r²SCAN+rVV10 of a compound of Sb, Te, Hg or Tl can be too wide as well as too narrow.", "With spin–orbit coupling a gap in r²SCAN+rVV10 is usually too narrow, so it needn't be nearer the real one than the gap without."], "values": {"formation_energy_eV_per_atom": -1.831, "energy_above_hull_meV_per_atom": 39, "cohesive_energy_eV_per_atom": 4.13, "band_gap_eV": 1.2, "gap_is_direct": true, "least_direct_gap_eV": 1.2, "density_g_per_cm3": 4.0, "volume_Å3_per_atom": 29.61, "magnetic_order": "none", "formation_energy_with_spin_orbit_eV_per_atom": -1.825, "band_gap_with_spin_orbit_eV": 1.07, "least_direct_gap_with_spin_orbit_eV": 1.07, "dimensions_of_bonding": 3, "is_polar": false, "nearest_neighbours_Å": {"Ca–As": 2.91, "Ca–Te": 3.06, "Ca–Br": 3.09}, "neighbours": {"Ca1": "1 As at 2.91 Å, 3 Te (2 at 3.07 and 1 at 3.23 Å) and 2 Br at 3.15 Å [CaAsTe₃Br₂ octahedron, angles 86 to 94°]", "Ca2": "2 As at 2.98 Å, 3 Te (1 at 3.06 and 2 at 3.24 Å) and 1 Br at 3.09 Å [CaAs₂Te₃Br octahedron, angles 85 to 95°]", "As": "6 Ca (2 at 2.91 and 4 at 2.98 Å)", "Te1": "6 Ca (2 at 3.06 and 4 at 3.07 Å)", "Te2": "6 Ca (2 at 3.23 and 4 at 3.24 Å)", "Br": "6 Ca (2 at 3.09 and 4 at 3.15 Å)"}, "lowest_mixture_of_other_formulas": [{"formula": "CaTe", "space_group": "Fm-3m", "share_of_atoms": 0.5, "formation_energy_eV_per_atom": -1.927, "structure_is_from": "the Materials Project"}, {"formula": "Ca2AsBr", "space_group": "C2/c", "share_of_atoms": 0.5, "formation_energy_eV_per_atom": -1.813, "structure_is_by_analogy": true}], "energy_above_that_mixture_meV_per_atom": 39}, "structure": {"cell": {"a": 7.544, "b": 4.391, "c": 7.556, "beta": 108.84}, "sites": [["Ca", "2m", 0.2304, 0, 0.7558], ["Ca", "2n", 0.2278, 0.5, 0.2301], ["As", "1a", 0, 0, 0], ["Te", "1f", 0, 0.5, 0.5], ["Te", "1g", 0.5, 0, 0.5], ["Br", "1e", 0.5, 0.5, 0]], "relaxed_in": "r²SCAN+rVV10", "before_relaxation": {"source": "a calculated one from the Alexandria database", "space_group": "P2/m", "cell": {"a": 7.619, "b": 4.43, "c": 7.623, "beta": 108.75}, "sites": [["Ca", "2m", 0.2289, 0, 0.7549], ["Ca", "2n", 0.2275, 0.5, 0.2302], ["As", "1a", 0, 0, 0], ["Te", "1f", 0, 0.5, 0.5], ["Te", "1g", 0.5, 0, 0.5], ["Br", "1e", 0.5, 0.5, 0]]}}, "notes_on_the_results": {"notes": ["Through its 1 As, 3 Te and 2 Br, Ca1 shares edges with 12 Ca, and corners with 6 Ca (Ca–As/Te/Br–Ca 180°). Through its 2 As, 3 Te and 1 Br, Ca2 shares edges with 12 Ca, and corners with 6 Ca (Ca–As/Te/Br–Ca 180°).", "The formation energy is relative to fcc Ca, grey As, trigonal Te and solid Br₂.", "No moments survive from a start with parallel spins.", "The band gap is direct, at Γ."], "on_the_method": {"known_error": "On compounds with a large volume per atom in our tests, it missed measured formation enthalpies by 0.06 eV per atom and volumes by 1.7% on average. Its competing phases and elements may have used any of our builds. Put on one zero, their energies agreed within 0.13 meV per atom in nine of ten, but about one magnetic run in fifty ended in another state."}}, "run_times": {"relaxation_and_ground_state": ["The learned potential PET-MAD, first guess at the structure, which DFT may not use (8 atoms): 15 s on 4 vCPUs (AMD EPYC).", "r²SCAN+rVV10 single point, 3 runs (8 atoms): from 13 s (32 k-points) to 27 s (150 k-points) on 4 vCPUs (Intel Xeon), summing to 56 s.", "r²SCAN+rVV10 relaxation (8 atoms, 36 k-points, 5 steps): 19 s on 4 vCPUs (Intel Xeon).", "r²SCAN+rVV10 single point with band energies (8 atoms, 48 k-points, bands at 108 k-points): 29 s on 16 vCPUs (Intel Xeon).", "r²SCAN+rVV10 single point with band energies (8 atoms, 48 k-points, bands at 10 k-points): 16 s on 4 vCPUs (Intel Xeon).", "r²SCAN+rVV10+SOC single point with band energies, 2 runs (8 atoms, 32 k-points): 14 s (with a search for the band edges over many further k-points) and 15 s (bands at 12 k-points) on 16 vCPUs (Intel Xeon).", "Together these used 23 vCPU-minutes."]}}